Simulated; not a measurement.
{"formula": "Y6AuIn5", "space_group": "Cmmm", "property": "relaxed structure and formation energy", "method": {"name": "r²SCAN", "program": "dft", "known_error": "On alloys and other crystals with few anions or none in our tests, it missed measured formation enthalpies by 0.05 eV per atom and volumes by 1.5% on average. Its competing phases and elements may have used any of our builds. Put on one zero, their energies agreed within 0.13 meV per atom in nine of ten, but about one magnetic run in fifty ended in another state."}, "notes": ["The values with spin–orbit coupling rest on a further run, with no atom moved. All the others leave it out.", "The hull is built from a list of measured and predicted phases of these elements, in the same method. Most of those were relaxed by a learned potential and then loosely by DFT, which in a few left the potential's cell as it was.", "In our tests the cohesive energies of 22 transition metals missed by 0.4 eV per atom on average, and a compound carries its elements' errors in proportion.", "The states at the Fermi level are averaged over about 0.1 eV.", "A label such as Y1 counts that element's sites, in the structure's order.", "The formation energy is relative to hcp Y (ferromagnetic in r²SCAN, unlike the real metal; the moments lower that metal by about 40 meV per Y atom), fcc Au and tetragonal In.", "Our list of phases has no other structure of this formula, so none was compared."], "values": {"formation_energy_eV_per_atom": -0.64, "energy_above_hull_meV_per_atom": 43, "cohesive_energy_eV_per_atom": 3.99, "band_gap_eV": 0.0, "states_at_fermi_level_per_eV_per_atom": 0.68, "unenhanced_sommerfeld_coefficient_mJ_per_K2_per_mol_of_atoms": 1.6, "density_g_per_cm3": 6.94, "volume_Å3_per_atom": 25.99, "magnetic_order": "none", "formation_energy_with_spin_orbit_eV_per_atom": -0.647, "band_gap_with_spin_orbit_eV": 0.0, "states_at_fermi_level_with_spin_orbit_per_eV_per_atom": 0.68, "dimensions_of_bonding": 3, "is_polar": false, "nearest_neighbours_Å": {"Y–Au": 3.16, "Y–In": 3.19}, "neighbours": {"Y1": "2 Au at 3.19 Å, 6 In (2 at 3.21, 2 at 3.27 and 2 at 3.29 Å) and 5 Y (1 at 3.63 and 4 at 3.67 Å)", "Y2": "1 Au at 3.16 Å, 7 In at 3.19 to 3.28 Å and 6 Y at 3.67 to 3.82 Å", "Au": "8 Y (4 at 3.16 and 4 at 3.19 Å) [cube]", "In1": "8 Y (4 at 3.19 and 4 at 3.27 Å)", "In2": "8 Y (2 at 3.21, 4 at 3.22 and 2 at 3.26 Å) and 4 In (2 at 3.70 and 2 at 3.76 Å)", "In3": "8 Y (4 at 3.25, 2 at 3.28 and 2 at 3.29 Å) and 6 In (2 at 3.68, 2 at 3.74 and 2 at 3.76 Å)"}, "shortest_distances_of_other_pairs_Å": {"Au–In": 3.73}, "lowest_mixture_of_other_formulas": [{"formula": "Y11Au4In9", "space_group": "Cmmm", "share_of_atoms": 0.5, "formation_energy_eV_per_atom": -0.759, "structure_is_from": "Alexandria"}, {"formula": "YIn", "space_group": "Cmcm", "share_of_atoms": 0.292, "formation_energy_eV_per_atom": -0.621, "structure_is_by_analogy": true}, {"formula": "Y3In2", "space_group": "I4/mcm", "share_of_atoms": 0.208, "formation_energy_eV_per_atom": -0.592, "structure_is_by_analogy": true}], "energy_above_that_mixture_meV_per_atom": 43}, "structure": {"cell": {"a": 5.259, "b": 15.793, "c": 7.51}, "sites": [["Y", "4k", 0, 0, 0.2416], ["Y", "8n", 0, 0.3377, 0.2463], ["Au", "2b", 0.5, 0, 0], ["In", "2c", 0.5, 0, 0.5], ["In", "4i", 0, 0.1678, 0], ["In", "4j", 0, 0.1685, 0.5]], "relaxed_in": "r²SCAN", "before_relaxation": {"source": "a calculated one from the Alexandria database", "space_group": "Cmmm", "cell": {"a": 5.285, "b": 15.884, "c": 7.506}, "sites": [["Y", "4k", 0, 0, 0.2418], ["Y", "8n", 0, 0.3377, 0.2463], ["Au", "2b", 0.5, 0, 0], ["In", "2c", 0.5, 0, 0.5], ["In", "4i", 0, 0.1677, 0], ["In", "4j", 0, 0.1686, 0.5]]}}, "notes_on_the_results": {"notes": ["DFT reaches this structure both by itself and after a learned potential has taken the relaxation's first steps. No distortion of lower symmetry was looked for, except any that an order of spins or orbitals brings, so the crystal may be unstable against one.", "The YIn in the mixture lies 17 meV per atom below a measured form, which is in space group Pm-3m (COD 1539397).", "The relaxed crystal is itself among the listed phases, one from Alexandria.", "No lower state came from starting with parallel or opposed spins."]}, "run_times": {"relaxation_and_ground_state": ["The learned potential PET-MAD, first guess at the structure, which DFT may not use (12 atoms): 16 s on 4 vCPUs (AMD EPYC).", "r²SCAN single point, 10 runs (12 atoms): from 13 s (160 k-points, light settings) to 49 s (120 k-points, spin-polarised, light settings) on 4 vCPUs (AMD EPYC), summing to 4.8 min.", "r²SCAN single point, 4 runs: from 17 s (12 atoms, 120 k-points, spin-polarised, light settings) to 27 s (24 atoms, 80 k-points, spin-polarised, light settings) on 16 vCPUs, summing to 88 s.", "r²SCAN relaxation, 5 runs (12 atoms): from 9 s (144 k-points, 2 steps) to 62 s (144 k-points, spin-polarised, 10 steps) on 16 vCPUs (AMD EPYC), summing to 2.7 min.", "r²SCAN single point with band energies (12 atoms, 144 k-points, bands at 134 k-points): 19 s on 16 vCPUs (AMD EPYC).", "r²SCAN single point with density of states (12 atoms, 72 k-points, 576-point k-mesh for the density of states): 14 s on 16 vCPUs (AMD EPYC).", "r²SCAN+SOC single point with density of states (12 atoms, 72 k-points, 576-point k-mesh for the density of states): 40 s on 16 vCPUs (AMD EPYC).", "Together these used 1.8 vCPU-hours."]}}